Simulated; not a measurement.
{"formula": "P4O10", "space_group": "R3c", "property": "relaxed structure and ground state", "method": {"name": "PBEsol", "program": "VASP 6.6.1", "in_general": "The crystal is relaxed with density functional theory in VASP, a plane-wave PAW code, using PBEsol, a GGA functional, with spin. DFT starts from a learned potential's guess (PET-MAD or PET-OMat) where that lies near the starting structure, and from the starting structure too where the guess goes far. A few collinear magnetic orders are tried wherever a moment survives, and the relaxation keeps the starting symmetry unless such an order lowers it. All this is at 0 K, for perfectly ordered crystals, without zero-point energy, spin–orbit coupling, a Hubbard U or long-range dispersion forces. VASP gives the energies, forces and stresses, and our own optimiser moves the atoms and the cell, with the stress corrected for the finite cutoff."}, "notes": ["Its formula, as written here, counts as 2 formula units."], "caution": "Some of these results are doubtful; see the notes after them.", "values": {"volume_Å3_per_atom": 18.12, "density_g_per_cm3": 1.86, "formation_energy_eV_per_atom": -2.019, "band_gap_eV": 5.72, "least_direct_gap_eV": 5.72, "magnetic_order": "none"}, "structure": {"cell": {"a": 11.28, "c": 13.814}, "sites": [["P", "6a", 0, 0, 0], ["P", "18b", 0.0802, 0.1665, 0.1666], ["O", "6a", 0, 0, 0.3952], ["O", "18b", 0.0716, 0.1484, 0.0507], ["O", "18b", 0.1475, 0.3062, 0.2015], ["O", "18b", 0.1484, 0.0715, 0.6992]], "relaxed_in": "PBEsol", "starting_structure": "a measured one from the Crystallography Open Database", "before_relaxation": {"space_group": "R3c", "cell": {"a": 10.229, "c": 13.526}, "sites": [["P", "6a", 0, 0, 0], ["P", "18b", 0.0152, 0.1641, 0.1688], ["O", "6a", 0, 0, 0.3883], ["O", "18b", 0.0169, 0.1468, 0.0515], ["O", "18b", 0.0275, 0.2974, 0.207], ["O", "18b", 0.1417, 0.0169, 0.7004]]}}, "measured": ["The calculation began from the structure of COD 2310555 (Cruickshank, Acta Crystallographica 17, 677, 1964)."], "notes_on_the_results": {"notes": ["Relaxed P₄O₁₀ (its formula unit is taken as P₂O₅): space group R3c, 28 atoms in the primitive cell, 18.12 Å³ per atom, 1.86 g/cm³", "Neighbours: P1 has 4 O (1 at 1.45 and 3 at 1.61 Å). P2 has 4 O (1 at 1.45 and 3 at 1.61 Å). O1 has 1 P at 1.45 Å. O2 has 2 P at 1.61 Å (122° apart). O3 has 1 P at 1.45 Å. O4 has 2 P at 1.61 Å (122° apart).", "The strongest bonds, judged by their lengths, form separate P₄O₁₀ groups, and the shortest contact between those is O–O at 3.07 Å.", "DFT ends in this structure both from the starting structure and from a learned potential's guess.", "Formation energy: −2.019 eV per atom, from black P (space group Cmce; measured enthalpies usually start from red P or else from white P, which lies higher) and O₂ molecules.", "Magnetism: no moments survive from a start with parallel spins.", "Band gap (PBEsol): 5.72 eV, direct, at Γ."], "on_the_method": {"caveats": ["Its layers, chains or molecules are all but unbound in this functional, so its volume probably depends on where the relaxation stopped."]}}, "run_times": {"this_calculation": ["VASP, PBEsol single point, 2 runs (28 atoms, 3×3×3 k-mesh, spin-polarised, light settings): 79 to 98 s each on 32 vCPUs (AMD EPYC).", "The learned potential PET-OMat, finite-difference Hessian to precondition DFT's relaxation, 5 runs (28 atoms): 9 to 11 s each on 4 vCPUs (Intel Xeon), summing to 51 s.", "VASP, PBEsol relaxation, 5 runs (28 atoms): from 55 s (2×2×2 k-mesh, 3 steps) to 10 min (3×3×3 k-mesh, 25 steps) on 32 vCPUs, summing to 26 min.", "VASP, PBEsol single point with band energies (28 atoms, 3×3×3 k-mesh, bands at 30 k-points): 73 s on 32 vCPUs (Intel Xeon).", "Together these used 16 vCPU-hours."]}}